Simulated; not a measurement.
{"formula": "Ba2Fe2OS2F2", "space_group": "I4/mmm", "property": "magnetic ground state among collinear orders", "method": {"name": "r²SCAN", "program": "dft", "known_error": "On insulators without a U in our tests, it told rightly whether a magnet has a net moment or is an antiferromagnet in 124 of 135, missed measured ordered moments by 0.4 μB on average, and gave an order to 9 of 22 that really have none. Its competing phases and elements may have used one too. Put on one zero, their energies agreed within 0.13 meV per atom in nine of ten, but about one magnetic run in fifty ended in another state."}, "notes": ["The moments are spins alone, and a site's is that within a sphere whose radius is about 0.4 of its atom's shortest bond.", "r²SCAN puts the magnetic metals Cr, Fe and Co too low in energy beside many of their compounds, so this crystal's energy above the hull may be too high."], "caution": "Some of these results are doubtful; see the notes after them.", "values": {"magnetic_order": "antiferromagnetic", "kind_of_order_is_decided_in_this_method": true, "net_moment_μB_per_formula_unit": 0.0, "site_moments_μB": {"Fe": [3.26, -3.26], "S": [0.14, -0.14, 0.0]}, "list_of_orders": [{"order": "the ground state's order (spins opposed in half of the Fe–Fe pairs at 2.90 Å, half at 4.11 Å and half at 9.61 Å)", "energy_meV_per_magnetic_atom": -56}, {"order": "spins opposed in half of the Fe–Fe pairs at 2.90 Å, all at 4.11 Å and none at 9.61 Å", "energy_meV_per_magnetic_atom": -36}, {"order": "spins opposed in half of the Fe–Fe pairs at 2.90 Å, all at 4.11 Å and all at 9.61 Å", "energy_meV_per_magnetic_atom": -36}, {"order": "spins opposed in all of the Fe–Fe pairs at 2.90 Å, none at 4.11 Å and none at 9.61 Å", "energy_meV_per_magnetic_atom": -6.2}, {"order": "parallel spins", "energy_meV_per_magnetic_atom": 0}]}, "structure": {"cell": {"a": 4.106, "c": 19.222}, "sites": [["Ba", "4e", 0, 0, 0.1659], ["Fe", "4c", 0, 0.5, 0], ["O", "2a", 0, 0, 0], ["S", "4e", 0, 0, 0.4147], ["F", "4d", 0, 0.5, 0.25]], "relaxed_in": "r²SCAN", "starting_structure": "a measured one from the Crystallography Open Database"}, "ground_state": {"method": "r²SCAN", "program": "dft", "energy_above_hull_meV_per_atom": 39}, "notes_on_the_results": {"notes": ["By their coarse meshes of k-points, the list's energies can be several meV off.", "Spins are opposed in half of the Fe–Fe pairs at 2.90 Å and in half at 4.11 Å. The pairs that O bridges at over 140° are Fe–O–Fe at 4.11 Å (180°), all opposed.", "This is the lowest state found from nine collinear starts. The list's distances and energies, per Fe, are from rougher runs with fewer k-points, on the structure relaxed from parallel spins. With the full k-points, and relaxed only where that promised a gain, this state lies 55 meV per Fe below parallel spins. Relaxing this order promised next to no gain, so its structure is the one to which the parallel start relaxed. The list leaves out further states, from −16.3 up. In the list, the state at 0 is a metal.", "Without a U, the gap in r²SCAN of a compound with moments on an open d shell can be several times too narrow."]}}